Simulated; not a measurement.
{"formula": "Cu5Au2Ga2", "space_group": "P-1", "property": "plasma frequency and Fermi velocity", "method": {"name": "r²SCAN", "program": "The DFT code and BoltzTraP2 26.3.1", "known_error": "In our tests on 28 metals, its plasma frequencies missed the measured ones by 13% in the median and were mostly too high, most of all in the magnets Fe and FeSn, at 1.7 and 2.6 times the measured."}, "notes": ["BoltzTraP2 interpolated the bands from 2396 irreducible k-points. The sums over the Fermi surface are at 300 K, without spin–orbit coupling. The plasma frequency is Drude's, unscreened. All electrons are taken to have one mean free path λ, which isn't calculated. Correlations that make electrons heavier are left out."], "caution": "The crystal's structure or ground state is in some doubt; see the notes after the results.", "values": {"plasma_frequency_eV": 5.36, "rms_fermi_velocity_1e5_m_per_s": 7.89, "resistivity_times_mean_free_path_1e-16_ohm_m2": 14.5, "lowest_plasma_frequency_eV": 4.73, "highest_plasma_frequency_eV": 6.14, "resistivity_times_mean_free_path_along_best_axis_1e-16_ohm_m2": 11.2, "resistivity_times_mean_free_path_along_worst_axis_1e-16_ohm_m2": 18.1}, "structure": {"cell": {"a": 4.905, "b": 5.02, "c": 6.328, "alpha": 89.33, "beta": 68.53, "gamma": 62.66}, "sites": [["Cu", "1a", 0, 0, 0], ["Cu", "2i", 0.0418, 0.6355, 0.7184], ["Cu", "2i", 0.121, 0.117, 0.5996], ["Au", "2i", 0.4723, 0.2055, 0.8463], ["Ga", "2i", 0.4454, 0.35, 0.3102]], "relaxed_in": "r²SCAN", "starting_structure": "a calculated one from the Alexandria database"}, "ground_state": {"method": "r²SCAN", "program": "dft", "energy_above_hull_meV_per_atom": 80, "magnetic_order": "none"}, "notes_on_the_results": {"notes": ["The plasma frequency is 6.14 eV at 18° from the normal to the ab plane, 5.11 at 31° from [1−10] and 4.73 at 15° from b, with a root mean square of 5.36. On their own k-mesh, these sums have 0.25 states per eV and atom at the Fermi level.", "The resistivity times λ is 11.2 × 10⁻¹⁶ Ω m² at 16° from the normal to the ab plane, 16.1 at 8° from a and 18.1 at 24° from b, with a harmonic mean of 14.5.", "The remaining notes are on the crystal's structure and ground state.", "Started from a learned potential's guess instead, DFT relaxes the crystal into another form, with space group P-1 and 13.74 Å³ per atom, which is 45 meV per atom lower, and which the energy above the hull doesn't count."]}, "run_times": {"this_property": ["r²SCAN single point with band energies, 7 runs (9 atoms, 384 k-points): from 18 s (bands at 320 k-points) to 51 s (bands at 799 k-points) on 16 vCPUs (Intel Xeon), summing to 3.5 min.", "BoltzTraP2, band interpolation and Boltzmann transport, 3 runs (9 atoms, 5 bands): from 13 s (316 irreducible k-points) to 32 s (2,396 irreducible k-points) on 4 vCPUs (AMD EPYC), summing to 58 s.", "Together these used 59 vCPU-minutes."]}}